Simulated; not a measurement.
{"formula": "Au6GaAl3", "space_group": "P2_1/m", "property": "Mössbauer parameters", "of": {"nucleus": "197Au"}, "method": {"name": "r²SCAN", "program": "dft", "known_error": "Those of linear gold(I) were 11 to 38% too small, and those of square-planar gold(III) up to 1.9 mm/s off, most of all where the measured one is near zero."}, "notes": ["Spin–orbit coupling is left out, which can move the gradients at and beside Au. In our tests it moved some heavy elements' by next to nothing, and Bi's in Bi₂Se₃ by over half.", "The line was fitted to shifts from −1.47 to +2.45 mm/s, so one outside that range may be further off."], "structure": {"cell": {"a": 9.538, "b": 3.37, "c": 11.15, "beta": 104.02}, "sites": [["Au", "2e", 0.1267, 0.25, 0.2396], ["Au", "2e", 0.1246, 0.25, 0.88], ["Au", "2e", 0.194, 0.25, 0.5088], ["Au", "2e", 0.3716, 0.25, 0.1123], ["Au", "2e", 0.6301, 0.25, 0.6587], ["Au", "2e", 0.7316, 0.25, 0.2703], ["Ga", "2e", 0.996, 0.25, 0.6288], ["Al", "2e", 0.4172, 0.25, 0.8916], ["Al", "2e", 0.5669, 0.25, 0.42], ["Al", "2e", 0.8625, 0.25, 0.9407]], "relaxed_in": "r²SCAN", "starting_structure": "a calculated one from the Alexandria database"}, "values": {"sites": {"Au1": {"isomer_shift_mm_per_s": null, "quadrupole_splitting_mm_per_s": 1.13, "Vzz_1e21_V_per_m2": 10.1, "asymmetry": 0.57, "Vzz_axis": "along b"}, "Au2": {"isomer_shift_mm_per_s": null, "quadrupole_splitting_mm_per_s": 1.1, "Vzz_1e21_V_per_m2": 9.7, "asymmetry": 0.67, "Vzz_axis": "along b"}, "Au3": {"isomer_shift_mm_per_s": null, "quadrupole_splitting_mm_per_s": -1.5, "Vzz_1e21_V_per_m2": -14.2, "asymmetry": 0.05, "Vzz_axis": "at 75° to its shortest bond (to Ga)"}, "Au4": {"isomer_shift_mm_per_s": null, "quadrupole_splitting_mm_per_s": -1.29, "Vzz_1e21_V_per_m2": -12.1, "asymmetry": 0.06, "Vzz_axis": "at 39° to its shortest bond (to Al)"}, "Au5": {"isomer_shift_mm_per_s": null, "quadrupole_splitting_mm_per_s": -1.93, "Vzz_1e21_V_per_m2": -17.6, "asymmetry": 0.46, "Vzz_axis": "at 48° to its shortest bond (to Al)"}, "Au6": {"isomer_shift_mm_per_s": null, "quadrupole_splitting_mm_per_s": -1.87, "Vzz_1e21_V_per_m2": -17.4, "asymmetry": 0.28, "Vzz_axis": "along c"}}}, "ground_state": {"method": "r²SCAN", "program": "dft", "energy_above_hull_meV_per_atom": 51, "magnetic_order": "none"}, "notes_on_the_results": {"notes": ["The parameters are for atoms at rest. Velocities are for the γ ray of 77.3 keV. The splitting has the sign of eQVzz, for the ground level's tabulated quadrupole moment Q of +547 mb (Stone, IAEA, INDC(NDS)-0833, 2021). A site's number counts its element's sites in the structure's order.", "At Au1 the isomer shift comes out as +2.39 mm/s.", "At Au2 the isomer shift comes out as +2.82 mm/s.", "At Au3 the isomer shift comes out as +2.80 mm/s.", "At Au4 the isomer shift comes out as +3.33 mm/s.", "At Au5 the isomer shift comes out as +4.07 mm/s.", "At Au6 the isomer shift comes out as +3.42 mm/s.", "By Löwdin's projections in the DFT code, Au3's d orbitals hold 9.63 electrons, and dxy + dx²−y² − (dxz + dyz)/2 − dz² is +0.01, with z along the axis of Vzz; Au5's d orbitals hold 9.64 electrons, and dxy + dx²−y² − (dxz + dyz)/2 − dz² is +0.06, with z along the axis of Vzz; Au6's d orbitals hold 9.65 electrons, and dxy + dx²−y² − (dxz + dyz)/2 − dz² is +0.02, with z along the axis of Vzz. These counts move charge from anions to cations, so they compare only between sites with like neighbours, and to about 0.03 electron. A positive imbalance makes Vzz more positive, but uneven p orbitals, which aren't counted, often outweigh it.", "The isomer shift is against a source in Pt, from the density at the nucleus by a straight line that is fitted to the measured shifts of 12 sites. It misses those by nearly a fifth of their range, so the shift isn't given as a value."]}, "run_times": {"this_property": ["r²SCAN single point with electric field gradients (20 atoms, 520 k-points): 69 s on 16 vCPUs (Intel Xeon).", "r²SCAN single point with electric field gradients on a coarser k-mesh as a check (20 atoms, 264 k-points): 3.5 min on 4 vCPUs (Intel Xeon).", "r²SCAN single point (20 atoms, 240 k-points): 43 s on 16 vCPUs (Intel Xeon).", "Together these used 44 vCPU-minutes."]}}